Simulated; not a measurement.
{"formula": "BaSnRuO6", "space_group": "P-31c", "property": "band gap", "method": {"name": "HSE06, without phonons or spin–orbit coupling", "program": "dft", "known_error": "In our one test on a magnet of a 4d or 5d metal HSE06's gap was about 2 eV wider than the measured one, and in 44 magnetic insulators of 3d metals it missed by 0.7 eV on average."}, "notes": ["Whether the gap is direct is judged in the zone of the magnetic cell, which is twice as large as the crystal's primitive cell and folds its bands.", "Spin–orbit coupling, which is left out, may change this gap.", "The remaining notes are on the crystal's structure and ground state.", "The magnetic orders were compared without spin–orbit coupling, which is strong on Ru, and can change which is lowest.", "r²SCAN can choose the wrong magnetic order, or give one to a crystal that really has none."], "caution": "Some of these results are doubtful; see the notes after them.", "values": {"band_gap_eV": 1.69, "gap_type": "indirect", "least_direct_gap_eV": 1.72, "band_gap_with_spin_orbit_eV": null}, "structure": {"cell": {"a": 5.354, "c": 11.311}, "sites": [["Ba", "2b", 0, 0, 0], ["Sn", "2c", "1/3", "2/3", 0.25], ["Ru", "2d", "2/3", "1/3", 0.25], ["O", "12i", 0.0203, 0.4035, 0.6513]], "relaxed_in": "r²SCAN", "starting_structure": "a calculated one from the Alexandria database"}, "ground_state": {"method": "r²SCAN", "program": "dft", "energy_above_hull_meV_per_atom": 86, "band_gap_eV": 0.43, "band_gap_with_spin_orbit_eV": 0.43, "magnetic_order": "antiferromagnetic"}, "notes_on_the_results": {"notes": ["HSE06 can hold up moments and open a false gap in a compound of a 4d or 5d metal that is really a metal, as many ruthenates and molybdates are.", "HSE06 with spin–orbit coupling isn't set up here for magnets. The change that the coupling makes in r²SCAN would leave a gap of 1.69 eV, but what it does to this partly filled shell there needn't hold in HSE06.", "The remaining notes are on the crystal's structure and ground state.", "In its magnetic order, a distortion strains the crystal by up to 2.4% and shifts atoms by up to 0.06 Å, which is averaged out in the structure that is given."]}, "run_times": {"this_property": ["HSE06 single point with band energies (36 atoms, 16 k-points, bands at 5 k-points, spin-polarised): 87 s on 32 vCPUs (AMD EPYC)."]}}